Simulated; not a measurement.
{"formula": "ZrCoIrGa", "space_group": "F-43m", "property": "magnetic moments under pressure", "method": {"name": "r²SCAN, from cells of slightly less and more volume with the shape and atoms relaxed, at 0 K", "program": "dft", "known_error": "In our tests of r²SCAN on three strongly magnetic metals, the net moment's fall with pressure was within 12% of the measured one in two of them, but three times too small in YFe₂, and in 29 crystals whose d ln m/d ln V was 1 or more, another meta-GGA found no magnetic order in half, and typically differed by a factor of two in the rest."}, "notes": ["The values leave out spin–orbit coupling.", "The remaining notes are on the crystal's structure and ground state.", "r²SCAN puts the magnetic metals Cr, Fe and Co too low in energy beside many of their compounds, so one that has been made can seem unstable, most of all where that element is among its competing phases.", "r²SCAN can give a metal moments that are too large, or that the real one lacks, and can choose the wrong order."], "structure": {"cell": {"a": 6.231}, "sites": [["Zr", "4a", 0, 0, 0], ["Co", "4c", 0.25, 0.25, 0.25], ["Ir", "4d", 0.75, 0.75, 0.75], ["Ga", "4b", 0.5, 0.5, 0.5]], "relaxed_in": "r²SCAN", "starting_structure": "a calculated one from the Alexandria database"}, "values": {"log_moment_slope_with_log_volume": 1.08, "hydrostatic_bulk_modulus_GPa": 187}, "ground_state": {"method": "r²SCAN", "program": "dft", "energy_above_hull_meV_per_atom": 35, "magnetic_order": "antiferromagnetic"}, "notes_on_the_results": {"notes": ["With 2% less and more volume (steps of 0.02 in ln V), and the shape and atoms relaxed, in the same magnetic order, the pressure changes by +3.91 and −3.57 GPa, which is a bulk modulus of 187 GPa.", "The integral of the spin density's size, which is 0.49 μB per atom, changes by −2.17% when squeezed and by +2.14% when stretched, so d ln m/d ln V is 1.08.", "The remaining notes are on the crystal's structure and ground state.", "The crystal's relaxation began in space group I-4m2 with 4 atoms in the primitive cell, and ended within 0.03 Å of the higher symmetry of space group F-43m."]}, "run_times": {"this_property": ["r²SCAN relaxation in a fixed cell, 5 runs (8 atoms, 720 k-points, spin-polarised, 1 step): 11 to 21 s each on 16 vCPUs, summing to 76 s."]}}